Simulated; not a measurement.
{"series": "Capture at the (-4/-5) level of Rh on a cation's site, in several hosts", "what_changes": "the host", "about": "These values are gathered from the members' own records, and the series may have further members that aren't given here. A pair of members is compared in the methods that have both. The methods disagree on it if two put it in opposite orders, each by more than any stated margin, and it's otherwise too close to tell if one is within that margin. Signs are counted likewise. A percentage is null where the mean size is within the margin. Agreement between methods doesn't show that they're right.", "quantities": [{"quantity": "the level above the valence band, in eV", "methods_and_checks": ["DFT, in supercells of 120 to 224 sites, with the screened hybrid HSE06, r²SCAN with 1/ε∞ of exact exchange (DD-r²SCAN), the middle-range hybrid HISS and plain r²SCAN. Each has its own band edges and its own curves, along the line between the two charges' minima. A small v is a vacancy. HSE06's levels passed their lab check, missing 55 measured ones, mostly in Si, Ge and GaN, by 0.13 eV on average (10% of the gap), while HISS's and r²SCAN's failed it. HSE06's differences within a host missed by 0.14 eV, nearly their own mean size, its only three in oxides were about 0.4 eV too shallow, and no gate oxide or silicon nitride was checked."], "members": [{"member": "Rh_Hf in monoclinic HfO₂", "note": "-4 is never the stable charge.", "HSE06": 5.06, "DD-r²SCAN": 5.66, "HISS": 5.99, "r²SCAN": 4.15}, {"member": "Rh_Si in β-Si₃N₄", "note": "Its own record has further notes.", "HSE06": 5.6, "DD-r²SCAN": 6.28, "HISS": 6.37, "r²SCAN": 4.89}], "agreement": {"margin": 0.03, "all methods": {"on_each_member's_sign": {"agree": 2, "disagree": 0}, "on_each_pair's_order": {"agree": 1, "disagree": 0}}, "DD-r²SCAN against HSE06": {"on_each_member's_sign": {"agree": 2, "disagree": 0}, "on_each_pair's_order": {"agree": 1, "disagree": 0}, "mean_difference": 0.64, "mean_absolute_difference_as_percent_of_the_mean_size": 12.0, "mean_absolute_difference_in_changes_between_members_as_percent_of_their_mean_size": 14.8}, "HISS against HSE06": {"on_each_member's_sign": {"agree": 2, "disagree": 0}, "on_each_pair's_order": {"agree": 1, "disagree": 0}, "mean_difference": 0.85, "mean_absolute_difference_as_percent_of_the_mean_size": 15.9, "mean_absolute_difference_in_changes_between_members_as_percent_of_their_mean_size": 29.6}, "r²SCAN against HSE06": {"on_each_member's_sign": {"agree": 2, "disagree": 0}, "on_each_pair's_order": {"agree": 1, "disagree": 0}, "mean_difference": -0.81, "mean_absolute_difference_as_percent_of_the_mean_size": 15.2, "mean_absolute_difference_in_changes_between_members_as_percent_of_their_mean_size": 37.0}}}, {"quantity": "the mean of the two charges' relaxation energies, in eV", "methods_and_checks": ["DFT, in supercells of 120 to 224 sites, with the screened hybrid HSE06, r²SCAN with 1/ε∞ of exact exchange (DD-r²SCAN), the middle-range hybrid HISS and plain r²SCAN. Each has its own band edges and its own curves, along the line between the two charges' minima. A small v is a vacancy. These missed their lab check: 20 in HSE06, mostly in GaN, were too large by 0.17 eV on average (53% of their mean), as an offset and not a factor, though changes within a host were good to 28%."], "members": [{"member": "Rh_Hf in monoclinic HfO₂", "note": "-4 is never the stable charge.", "HSE06": 1.18, "DD-r²SCAN": 1.25, "HISS": 1.26, "r²SCAN": 1.11}, {"member": "Rh_Si in β-Si₃N₄", "note": "Its own record has further notes.", "HSE06": 0.92, "DD-r²SCAN": 0.99, "HISS": 1.1, "r²SCAN": 0.8}], "agreement": {"margin": 0.03, "all methods": {"on_each_member's_sign": {"agree": 2, "disagree": 0}, "on_each_pair's_order": {"agree": 1, "disagree": 0}}, "DD-r²SCAN against HSE06": {"on_each_member's_sign": {"agree": 2, "disagree": 0}, "on_each_pair's_order": {"agree": 1, "disagree": 0}, "mean_difference": 0.07, "mean_absolute_difference_as_percent_of_the_mean_size": 6.7, "mean_absolute_difference_in_changes_between_members_as_percent_of_their_mean_size": 0.0}, "HISS against HSE06": {"on_each_member's_sign": {"agree": 2, "disagree": 0}, "on_each_pair's_order": {"agree": 1, "disagree": 0}, "mean_difference": 0.13, "mean_absolute_difference_as_percent_of_the_mean_size": 12.4, "mean_absolute_difference_in_changes_between_members_as_percent_of_their_mean_size": 38.5}, "r²SCAN against HSE06": {"on_each_member's_sign": {"agree": 2, "disagree": 0}, "on_each_pair's_order": {"agree": 1, "disagree": 0}, "mean_difference": -0.095, "mean_absolute_difference_as_percent_of_the_mean_size": 9.0, "mean_absolute_difference_in_changes_between_members_as_percent_of_their_mean_size": 19.2}}}, {"quantity": "the classical barrier to capturing an electron, in eV, where the level is in the gap and the curves give one under 2.5", "methods_and_checks": ["DFT, in supercells of 120 to 224 sites, with the screened hybrid HSE06, r²SCAN with 1/ε∞ of exact exchange (DD-r²SCAN), the middle-range hybrid HISS and plain r²SCAN. Each has its own band edges and its own curves, along the line between the two charges' minima. A small v is a vacancy. These missed their lab check: half of 16 in HSE06 were 0.12 to 2.3 eV where the measured activation energy is under 0.09, so a high one doesn't show that the real capture is slow."], "members": [{"member": "Rh_Hf in monoclinic HfO₂", "note": "-4 is never the stable charge.", "HSE06": 0.09, "DD-r²SCAN": 0.04}, {"member": "Rh_Si in β-Si₃N₄", "note": "Its own record has further notes.", "DD-r²SCAN": 0.03}]}]}